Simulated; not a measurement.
{"formula": "Sr2Bi2O2S3", "space_group": "C2/m", "property": "band gap", "method": {"name": "HSE06, without phonons or spin–orbit coupling, but for the values that name the coupling", "program": "dft", "known_error": "In our tests on 56 compounds of Tl, Pb or Bi, HSE06 without spin–orbit coupling missed the measured gap by 0.5 eV on average, and was usually too wide."}, "notes": ["The change that spin–orbit coupling makes to the gap is from HSE06 made self-consistent with it.", "In our tests on 16 gaps under 4 eV, HSE06 with the coupling was 0.2 eV narrower than measured on average, and it can be 1 eV narrower in an ionic crystal.", "Coordinates of k are in the reciprocal axes of the conventional cell."], "values": {"band_gap_eV": 2.08, "gap_type": "indirect", "valence_top_at": "zone-boundary point k = (1, 0, 0)", "conduction_bottom_at": "Γ", "least_direct_gap_eV": 2.17, "least_direct_gap_at": "zone-boundary point k = (1, 0, 0)", "band_gap_with_spin_orbit_eV": 1.61, "least_direct_gap_with_spin_orbit_eV": 1.72}, "structure": {"cell": {"a": 13.143, "b": 3.981, "c": 9.514, "beta": 124.19}, "sites": [["Sr", "4i", 0.0981, 0, 0.3913], ["Bi", "4i", 0.3079, 0, 0.8642], ["O", "4i", 0.313, 0, 0.6509], ["S", "2a", 0, 0, 0], ["S", "4i", 0.3705, 0, 0.2865]], "relaxed_in": "r²SCAN", "starting_structure": "a calculated one, made by putting other elements into a structure from the Materials Project or the Crystallography Open Database and relaxing it with the learned potential PET-OMat"}, "ground_state": {"method": "r²SCAN", "program": "dft", "energy_above_hull_meV_per_atom": 0, "band_gap_eV": 1.79, "band_gap_with_spin_orbit_eV": 1.32, "magnetic_order": "none"}, "run_times": {"this_property": ["HSE06 single point with band energies (9 atoms, 54 k-points, bands at 6 k-points): 25 s on 16 vCPUs (AMD EPYC).", "HSE06 single point (9 atoms, 24 k-points): 7 s on 16 vCPUs (AMD EPYC).", "HSE06+SOC single point (9 atoms, 24 k-points): 33 s on 16 vCPUs (AMD EPYC).", "Together these used 17 vCPU-minutes."]}}